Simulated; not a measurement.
{"formula": "La4Sn2Bi", "space_group": "I-42d", "property": "magnetic moments under pressure", "method": {"name": "r²SCAN, from cells of slightly less and more volume with the shape and atoms relaxed, at 0 K", "program": "dft", "known_error": "In our tests of r²SCAN on three strongly magnetic metals, the net moment's fall with pressure was within 12% of the measured one in two of them, but three times too small in YFe₂, and in 29 crystals whose d ln m/d ln V was 1 or more, another meta-GGA found no magnetic order in half, and typically differed by a factor of two in the rest."}, "notes": ["The values leave out spin–orbit coupling."], "caution": "The crystal's structure or ground state is in some doubt; see the notes after the results.", "values": {"log_moment_slope_with_log_volume": 4.19, "hydrostatic_bulk_modulus_GPa": 49.4}, "structure": {"cell": {"a": 9.863, "c": 9.858}, "sites": [["La", "16e", 0.0715, 0.1785, 0.309], ["Sn", "8d", 0.3729, 0.25, 0.125], ["Bi", "4a", 0, 0, 0]], "relaxed_in": "r²SCAN", "starting_structure": "a guess, made by putting other elements into another crystal's structure, and relaxing or resizing it with learned potentials"}, "ground_state": {"method": "r²SCAN", "program": "dft", "energy_above_hull_meV_per_atom": 3, "magnetic_order": "ferromagnetic", "kind_of_order_is_decided_in_this_method": false}, "notes_on_the_results": {"notes": ["With 2% less and more volume (steps of 0.02 in ln V), and the shape and atoms relaxed, in the same magnetic order, the pressure changes by +1.03 and −0.95 GPa, which is a bulk modulus of 49.4 GPa. Each 1% of volume changes a by 0.33% and c by 0.33%.", "The integral of the spin density's size, which is 0.14 μB per atom, changes by −9.84% when squeezed and by +6.92% when stretched, so d ln m/d ln V is 4.19. The net moment changes by −0.073 and +0.050 μB per formula unit.", "The remaining notes are on the crystal's structure and ground state.", "The magnetic order is undecided, since the lowest states are too close to rank with confidence. DFT often gives a metal weak moments that the real one lacks, so this one's may not be real."]}, "run_times": {"this_property": ["r²SCAN relaxation in a fixed cell, 5 runs (14 atoms, 192 k-points, spin-polarised): from 75 s (2 steps) to 2.2 min (4 steps) on 16 vCPUs (AMD EPYC), summing to 8.6 min."]}}